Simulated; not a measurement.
{"subject": "A step of wet etching: the Si–C bond of Si(OH)₃–CH₃, attacked in water by NH₂O⁻, with 3 further water molecules", "context": "The cluster is a free molecule that stands for one site of a low-k organosilicate, with no lattice to hold it. The etchant is met in alkalis with hydroxylamine. Clusters and etchants are crossed systematically, so this needn't be a workable etch, and one step's rate isn't a film's etch rate.", "cluster_smiles": "O[Si:1](O)(O)[CH3:2]", "etchant_smiles": "[O-:3]N", "numbered_atoms": "1 is the centre, 2 leaves it, and 3 or an atom like it attacks. Protons on N, O, S and halogens are free to move, so the names are of the starting forms.", "total_charge": -1, "method": {"search": "A learned potential (OrbMol-v2), with a correction for the solvent that we fitted to DFT, searched at random for the complexes, intermediates and saddles, with protons passing directly or by way of the other molecules. It kept only paths on which the named etchant breaks the named bond, though a water may bind the centre too, and which leave the cluster's other bonds whole. So an attack by another of the molecules, on another bond or on a capping group may be faster. Most of that search ran on a quicker network that we taught to copy the potential, which then refined the lowest. All structures are closed shells, so no path by way of radicals, or of the solid's own electrons and holes, was searched.", "structures_and_vibrations": "B3LYP-D4 in PySCF, in a C-PCM continuum of water with SMD's radii (but at least 2 Å for metals), then converged the lowest candidates, followed each saddle downhill to both its ends by relaxations in short steps, and gave the vibrations, by differences of its forces. Its basis is def2-SVP on H to F, and def2-TZVP on heavier atoms without the main groups' f functions, with diffuse functions on N, chalcogens and halogens. Every structure, vibration and energy here is from DFT or beyond. ", "energies": "Final energies are single points by PySCF, in the def2-TZVPD basis with density fitting, in SMD's continuum of water at 25 °C, with SMD18's radii for Br and I and at least 2 Å for each metal. Elements past Kr have def2's scalar-relativistic core potentials, and there is no other relativity, no spin–orbit coupling and no counterpoise correction. The second continuum is C-PCM, with 1.2 times the van der Waals radii (1.32 Å for H, and at least 2.4 Å for metals) and no surface tensions. The values in a vacuum are on the same structures. There most ions with two or more negative charges don't bind their last electrons, which only the basis holds in. CCSD(T) is a composite estimate of its basis limit in a vacuum, with ωB97M-V's solvation energy added: Hartree–Fock in quadruple zeta, MP2's correlation extrapolated from triple and quadruple zeta (both by PySCF), and Psi4's DLPNO-CCSD(T) less its local MP2 in triple zeta, with its normal cut-offs, but for a tight one on pairs and looser ones on triples. The bases are jun-cc-pV(n+d)Z for H, B to F and Al to Cl, cc-pwCVnZ for the d block, and aug-cc-pwCVnZ less its highest diffuse shell for the heavier p block, with core potentials from Cu on. The d block's outer cores and the heavier p block's d shells are correlated, and other cores are frozen. On 14 small reactions of ours, the local approximation was 0.014 eV (0.6% of their mean size) from canonical CCSD(T) on average, and at most 0.04 eV (3%), and bound every complex a little too weakly.", "charges_and_bond_orders": "Charges, Wiberg's bond orders (both in intrinsic atomic orbitals) and frontier levels are ωB97M-V's in SMD. Atoms are numbered by their lines in that point's own structure, and angles are in degrees.", "free_energies": "A free energy adds to each method's energy the zero-point and thermal terms of a rigid rotor and harmonic oscillator, with Grimme's free-rotor entropy for soft modes, at 1 mol/L. Each state is the lowest arrangement that was found for it, with no symmetry number or entropy of conformers, so values are for one bond. Changes of conformer and of hydrogen bonds, the moves of protons away from an intermediate's centre or within the reactants' and products' complexes, and a metal's uptake of water are all taken to be fast.", "barriers_and_rates": "The barrier is the largest rise in free energy along the path, from the separate reactants, their complex, or any intermediate that is reached before that rise's top. B3LYP-D4, with estimated thermal terms, judges which minima off the path are so reached. But where such a minimum seemed deep enough to raise the barrier, and its way in lay within about 30 kJ/mol of that top, ωB97M-V at 25 °C settles it for all methods. Every method's barrier is along the path that is lowest by ωB97M-V, which needn't be its own lowest. Rates are Eyring's, with no tunnelling or recrossing. The continuum is that of pure water at 25 °C at every temperature, which is a rough stand-in for a hot or concentrated bath, and its own entropy is counted in the energy. Bringing molecules together costs a gas's entropy here, so a barrier from the separate reactants probably grows too fast with temperature, by roughly 15 kJ/mol in 100 K, and these rates give no reliable activation energy."}, "known_errors": "These calculations missed their check against measurements, in every method. On 31 measured rates of molecules in water, ωB97M-V's barriers are 13 kJ/mol (17%) off on average, which is over a hundredfold in rate. It orders 49 of 53 clearly different pairs of molecules' rates rightly, but its differences are about as far off as the measured ones are large. Against 19 etch rates of Si, Ge and their compounds, each taken as one site's barrier, it's 27 kJ/mol (30%) off, and orders only 16 of 21 clear pairs rightly, so it doesn't predict selectivities. Its 22 activation energies are 30 kJ/mol (51%) too low on average. No molecule tested an oxidation, fluoride's attack on Si, or any bond of Si or Ge but Si–O, and nothing tested HfO₂, ZrO₂, a low-k film or any III–V compound but AlN. In our own tests, three new searches in place of the one, with an earlier and less thorough way of following them up, moved 102 barriers by 4 kJ/mol (6%) on average, 13 of them by over 10, and by at most 26. Converging and vibrating the structures again in a triple-zeta basis on every atom moved 21 smaller cases' barriers by 1.2 kJ/mol (1.4%) on average, and by at most 4. The forces leave out the grid's response. Adding it, on a finer grid, moved 34 structures' free energies by 0.3 kJ/mol on average (0.4% of a typical barrier), and by at most 3.", "separate_reactants": {"about": "The zero of every level is the cluster alone at 1 mol/L, and the etchant together with its waters at 1 mol/L, each in the continuum. The etchant's waters are arranged as in a further search, for forms with fewer hydrogen bonds, whose softer vibrations lower the free energy. ", "cluster": {"centre": "Si2", "centre's_charge": 1.86, "centre's_neighbours": [{"atoms": "Si2–C1", "group": "CH₃, which leaves", "length_ang": 1.842, "bond_order": 0.79, "charge": -0.95}, {"atoms": "Si2–O3", "group": "OH", "length_ang": 1.65, "bond_order": 0.74, "charge": -0.92, "hydrogen_bonds_accepted": 0, "angle_from_the_leaving_atom": 114}, {"atoms": "Si2–O4", "group": "OH", "length_ang": 1.65, "bond_order": 0.74, "charge": -0.92, "hydrogen_bonds_accepted": 0, "angle_from_the_leaving_atom": 114}, {"atoms": "Si2–O5", "group": "OH", "length_ang": 1.651, "bond_order": 0.75, "charge": -0.92, "hydrogen_bonds_accepted": 0, "angle_from_the_leaving_atom": 106}], "highest_filled_eV": -11.13, "lowest_empty_eV": 0.699}, "etchant_with_its_waters": {"molecules": "H₂NO⁻ + 3 H₂O", "highest_filled_eV": -8.154, "imaginary_modes_counted_as_real_per_cm": ["20i"]}}, "mechanism": "associative: the centre takes a new group, and the bond breaks afterwards", "lowest_path_found": [{"point": "the reactants' complex", "molecules": "SiCH₅O₃⁻ + H₃NO + 3 H₂O", "free_energy_at_25_C_kJ_per_mol": {"ωB97M-V": -4.1, "PBE0-D3(BJ)": -9.1, "r²SCAN-D4": -10.7, "LC-ωPBE-D3(BJ)": -0.3, "CCSD(T)": -2.9, "ωB97M-V in C-PCM": -11.2}, "energy_without_thermal_terms_by_ωB97M-V_kJ_per_mol": -86.6, "centre": "Si2", "centre's_charge": 1.78, "centre's_neighbours": [{"atoms": "Si2–C5", "group": "CH₃, which leaves", "length_ang": 1.861, "bond_order": 0.76, "charge": -0.94}, {"atoms": "Si2–O1", "group": "OH", "length_ang": 1.684, "bond_order": 0.67, "charge": -0.93, "hydrogen_bonds_accepted": 1, "angle_from_the_leaving_atom": 109}, {"atoms": "Si2–O3", "group": "O", "length_ang": 1.604, "bond_order": 0.94, "charge": -1.09, "hydrogen_bonds_accepted": 2, "angle_from_the_leaving_atom": 114}, {"atoms": "Si2–O4", "group": "OH", "length_ang": 1.666, "bond_order": 0.73, "charge": -0.95, "hydrogen_bonds_accepted": 0, "angle_from_the_leaving_atom": 105}]}, {"point": "saddle 1", "what": "Between the two ends of its descents, Si2–O6 forms.", "unstable_mode_per_cm": "153i", "that_mode_mostly_changes": ["Si2–O6"], "free_energy_at_25_C_kJ_per_mol": {"ωB97M-V": 33.4, "PBE0-D3(BJ)": 37.6, "r²SCAN-D4": 32.4, "LC-ωPBE-D3(BJ)": 39.5, "CCSD(T)": 36.7, "ωB97M-V in C-PCM": 35.9}, "energy_without_thermal_terms_by_ωB97M-V_kJ_per_mol": -43.4, "centre": "Si2", "centre's_charge": 1.79, "centre's_neighbours": [{"atoms": "Si2–C5", "group": "CH₃, which leaves", "length_ang": 1.861, "bond_order": 0.78, "charge": -0.93}, {"atoms": "Si2–O1", "group": "OH", "length_ang": 1.703, "bond_order": 0.66, "charge": -0.95, "hydrogen_bonds_accepted": 0, "angle_from_the_leaving_atom": 98}, {"atoms": "Si2–O3", "group": "OH", "length_ang": 1.672, "bond_order": 0.71, "charge": -0.92, "hydrogen_bonds_accepted": 1, "angle_from_the_leaving_atom": 122}, {"atoms": "Si2–O4", "group": "OH", "length_ang": 1.675, "bond_order": 0.71, "charge": -0.92, "hydrogen_bonds_accepted": 0, "angle_from_the_leaving_atom": 117}, {"atoms": "Si2–O6", "group": "O(N)", "length_ang": 2.307, "bond_order": 0.22, "charge": -0.64, "hydrogen_bonds_accepted": 2, "angle_from_the_leaving_atom": 83}]}, {"point": "intermediate 1", "what": "an adduct", "molecules": "SiCH₈NO₄⁻ + 3 H₂O", "free_energy_at_25_C_kJ_per_mol": {"ωB97M-V": 25.3, "PBE0-D3(BJ)": 32.2, "r²SCAN-D4": 27.5, "LC-ωPBE-D3(BJ)": 33.1, "CCSD(T)": 25.8, "ωB97M-V in C-PCM": 24.7}, "energy_without_thermal_terms_by_ωB97M-V_kJ_per_mol": -59.1, "centre": "Si2", "centre's_charge": 1.76, "centre's_neighbours": [{"atoms": "Si2–C5", "group": "CH₃, which leaves", "length_ang": 1.885, "bond_order": 0.74, "charge": -0.93}, {"atoms": "Si2–O1", "group": "OH", "length_ang": 1.71, "bond_order": 0.65, "charge": -0.89, "hydrogen_bonds_accepted": 1, "angle_from_the_leaving_atom": 122}, {"atoms": "Si2–O3", "group": "OH", "length_ang": 1.788, "bond_order": 0.56, "charge": -0.98, "hydrogen_bonds_accepted": 0, "angle_from_the_leaving_atom": 95}, {"atoms": "Si2–O4", "group": "OH", "length_ang": 1.702, "bond_order": 0.69, "charge": -0.93, "hydrogen_bonds_accepted": 0, "angle_from_the_leaving_atom": 120}, {"atoms": "Si2–O6", "group": "O(N)", "length_ang": 1.83, "bond_order": 0.48, "charge": -0.63, "hydrogen_bonds_accepted": 1, "angle_from_the_leaving_atom": 88}]}, {"point": "saddle 2", "what": "Between the two ends of its descents, Si2–C5 breaks and H12 moves from O3 to C5.", "unstable_mode_per_cm": "934i", "that_mode_mostly_changes": ["C5–H12", "O3–H12"], "free_energy_at_25_C_kJ_per_mol": {"ωB97M-V": 132.1, "PBE0-D3(BJ)": 135.1, "r²SCAN-D4": 127.8, "LC-ωPBE-D3(BJ)": 145.3, "CCSD(T)": 136.1, "ωB97M-V in C-PCM": 128.1}, "energy_without_thermal_terms_by_ωB97M-V_kJ_per_mol": 69.1, "centre": "Si2", "centre's_charge": 1.86, "centre's_neighbours": [{"atoms": "Si2–C5", "group": "CH₃, which leaves", "length_ang": 2.577, "bond_order": 0.21, "charge": -1.02}, {"atoms": "Si2–O1", "group": "OH", "length_ang": 1.657, "bond_order": 0.73, "charge": -0.91, "hydrogen_bonds_accepted": 0, "angle_from_the_leaving_atom": 85}, {"atoms": "Si2–O3", "group": "OH", "length_ang": 1.655, "bond_order": 0.71, "charge": -0.94, "hydrogen_bonds_accepted": 2, "angle_from_the_leaving_atom": 74}, {"atoms": "Si2–O4", "group": "OH", "length_ang": 1.655, "bond_order": 0.73, "charge": -0.91, "hydrogen_bonds_accepted": 0, "angle_from_the_leaving_atom": 86}, {"atoms": "Si2–O6", "group": "O(N)", "length_ang": 1.708, "bond_order": 0.61, "charge": -0.64, "hydrogen_bonds_accepted": 1, "angle_from_the_leaving_atom": 177}], "other_changing_bonds": [{"atoms": "O3–H12", "length_ang": 1.089, "bond_order": 0.55}, {"atoms": "C5–H12", "length_ang": 1.632, "bond_order": 0.25}], "other_imaginary_modes_counted_as_real_per_cm": ["25i"]}, {"point": "the products' complex", "molecules": "SiH₄NO₄⁻ + CH₄ + 3 H₂O", "free_energy_at_25_C_kJ_per_mol": {"ωB97M-V": -86.9, "PBE0-D3(BJ)": -78.8, "r²SCAN-D4": -90.0, "LC-ωPBE-D3(BJ)": -78.0, "CCSD(T)": -87.4, "ωB97M-V in C-PCM": -87.9}, "energy_without_thermal_terms_by_ωB97M-V_kJ_per_mol": -154.8, "centre": "Si2", "centre's_charge": 1.88, "centre's_neighbours": [{"atoms": "Si2–C5", "group": "CH₄, which leaves", "length_ang": 4.379, "bond_order": 0, "charge": -0.67}, {"atoms": "Si2–O1", "group": "O", "length_ang": 1.58, "bond_order": 0.99, "charge": -1.1, "hydrogen_bonds_accepted": 2}, {"atoms": "Si2–O3", "group": "OH", "length_ang": 1.651, "bond_order": 0.71, "charge": -0.93, "hydrogen_bonds_accepted": 0}, {"atoms": "Si2–O4", "group": "OH", "length_ang": 1.656, "bond_order": 0.72, "charge": -0.95, "hydrogen_bonds_accepted": 0}, {"atoms": "Si2–O6", "group": "O(N)", "length_ang": 1.692, "bond_order": 0.62, "charge": -0.68, "hydrogen_bonds_accepted": 0}]}], "barrier": {"at_25_C_kJ_per_mol": {"ωB97M-V": 136.2, "PBE0-D3(BJ)": 144.2, "r²SCAN-D4": 138.5, "LC-ωPBE-D3(BJ)": 145.6, "CCSD(T)": 138.9, "ωB97M-V in C-PCM": 139.3}, "range_over_the_methods_kJ_per_mol": 9.4, "that_range_as_percent_of_ωB97M-V's_barrier": 7, "by_ωB97M-V_it_runs": "from the reactants' complex to saddle 2", "its_parts_by_ωB97M-V_kJ_per_mol": {"energy_in_a_vacuum": 139.8, "the_continuum": 16.0, "zero_point_energy": -17.4, "thermal_enthalpy": 2.7, "minus_T_times_entropy": -4.9}, "the_same_rise_by_the_structures'_B3LYP-D4_kJ_per_mol": 170.6}, "rates": [{"celsius": 25, "barrier_by_ωB97M-V_kJ_per_mol": 136.2, "log10_of_the_rate_per_second_with_1_mol_per_L_of_etchant": {"ωB97M-V": -11.1, "PBE0-D3(BJ)": -12.5, "r²SCAN-D4": -11.5, "LC-ωPBE-D3(BJ)": -12.7, "CCSD(T)": -11.5, "ωB97M-V in C-PCM": -11.6}, "log10_of_the_dilute_rate_constant_from_the_separate_reactants_by_ωB97M-V_L_per_mol_s": -10.4}, {"celsius": 80, "barrier_by_ωB97M-V_kJ_per_mol": 142.9, "log10_of_the_rate_per_second_with_1_mol_per_L_of_etchant": {"ωB97M-V": -8.3, "PBE0-D3(BJ)": -8.7, "r²SCAN-D4": -7.6, "LC-ωPBE-D3(BJ)": -10.2, "CCSD(T)": -8.9, "ωB97M-V in C-PCM": -7.7}}], "net_reaction": {"about": "That bond's reaction with the neutral reagent, between separate molecules in the continuum with no explicit water, each at 1 mol/L but for water, which is pure. Against eight measured equilibria, ωB97M-V's net reactions are 28 kJ/mol (109%) too favourable for the four in which HF replaces a borate's OH, and 6 (47%) off on average for the rest.", "smiles": "C[Si](O)(O)O + NO >> C + NO[Si](O)(O)O", "free_energy_at_25_C_kJ_per_mol": {"ωB97M-V": -85.2, "PBE0-D3(BJ)": -78.1, "r²SCAN-D4": -89.8, "LC-ωPBE-D3(BJ)": -78.8, "CCSD(T)": -87.3, "ωB97M-V in C-PCM": -90.7}, "energy_without_thermal_terms_by_ωB97M-V_kJ_per_mol": -86.6}, "other_saddles_or_held_points": {"about": "These are the structures' own B3LYP-D4 energies, with no thermal terms, above the reactants' complex. None is on the paths above.", "list": [{"between": ["the products' complex", "an intermediate with the bond broken and nothing in its place"], "is_a_saddle": false, "energy_kJ_per_mol": 110.5, "changing_bonds_ang": ["Si–O 3.37"]}, {"between": ["the reactants' complex", "an adduct"], "is_a_saddle": true, "energy_kJ_per_mol": 159.4, "changing_bonds_ang": ["Si–O 1.87", "O–H 1.11", "N–H 1.38", "O–H 1.14", "O–H 1.34"]}, {"between": ["the reactants' complex", "the products' complex"], "is_a_saddle": true, "energy_kJ_per_mol": 192.1, "changing_bonds_ang": ["Si–C 2.45", "C–H 1.57", "N–H 1.14"]}, {"between": ["the reactants' complex", "an intermediate with the bond broken and nothing in its place"], "is_a_saddle": true, "energy_kJ_per_mol": 194.4, "changing_bonds_ang": ["O–H 1.55", "Si–C 2.12", "C–H 1.29", "O–H 1.40", "N–H 1.08"]}]}, "starts_in_the_search": 7605, "doubts": ["Some of these results are doubtful; see the notes after them."], "series": ["Si–CH₃, with OH or F on the centre, in which what changes is the number of F groups on the centre", "Si–CH₃, with OH or OSiH₃ on the centre, in which what changes is the number of OSiH₃ groups on the centre", "Si–CH₃, with OH or CH₃ on the centre, in which what changes is the number of CH₃ groups on the centre", "Si(OH)₃ bound to an organic group, in which what changes is the group that leaves", "Si(OH)₃ bound to a bridging C, in which what changes is the group that leaves", "Si(OH)₃–CH₃ with each etchant"], "structures_ang": {"the separate cluster": ["C -1.303 -0.130 0.599", "Si 0.368 -0.042 -0.171", "O 1.531 -0.867 0.659", "O 0.465 -0.794 -1.636", "O 0.737 1.563 -0.290", "H -1.301 0.343 1.595", "H -1.620 -1.178 0.714", "H -2.048 0.391 -0.025", "H 1.711 -0.606 1.575", "H -0.128 -0.497 -2.342", "H 1.587 1.818 -0.679"], "the reactants' complex": ["O -0.063 0.856 -1.073", "Si -1.141 -0.358 -0.625", "O -0.315 -1.562 0.040", "O -2.224 0.369 0.411", "C -2.146 -0.849 -2.111", "O 2.172 -1.673 -0.692", "N 2.375 -0.392 -1.288", "O -0.876 1.231 2.707", "O 0.383 -1.221 2.541", "O 0.407 2.796 0.788", "H 0.864 0.494 -1.216", "H 1.195 -1.666 -0.405", "H -1.850 0.687 1.266", "H -2.906 -1.603 -1.845", "H -2.666 0.018 -2.551", "H -1.496 -1.285 -2.887", "H 2.732 -0.565 -2.232", "H 3.143 0.049 -0.772", "H -0.339 1.839 2.148", "H -0.352 0.395 2.745", "H 0.126 -1.373 1.571", "H 1.351 -1.178 2.541", "H 0.256 2.118 0.079", "H 1.370 2.872 0.861"], "saddle 1": ["O -0.654 1.689 2.415", "Si -0.220 1.025 0.908", "O 1.127 0.172 1.413", "O 0.116 2.450 0.095", "C -1.838 0.192 0.512", "O 0.433 0.081 -1.093", "N 1.853 -0.090 -1.076", "O -0.334 1.247 -3.300", "O 0.566 -2.471 1.997", "O -0.194 -2.511 -0.795", "H 0.082 2.066 2.918", "H 1.700 -0.043 0.614", "H 0.342 2.290 -0.833", "H -2.669 0.774 0.941", "H -2.003 0.086 -0.569", "H -1.870 -0.814 0.959", "H 2.274 0.682 -1.603", "H 2.072 -0.942 -1.603", "H -1.250 1.518 -3.145", "H -0.059 0.777 -2.446", "H 0.757 -1.508 1.885", "H -0.201 -2.503 2.588", "H 0.013 -2.634 0.153", "H -0.043 -1.533 -0.934"], "intermediate 1": ["O -0.666 -1.208 1.256", "Si -1.380 0.210 0.620", "O -2.943 -0.350 1.284", "O -1.364 1.607 1.592", "C -1.985 0.300 -1.164", "O 0.286 0.678 0.025", "N 1.364 0.730 0.957", "O 0.900 -2.695 -0.496", "O 3.673 0.716 -0.519", "O 1.511 -0.408 -2.076", "H -1.304 -1.757 1.733", "H -3.701 0.153 0.957", "H -2.120 1.636 2.194", "H -3.009 0.704 -1.219", "H -1.339 0.903 -1.819", "H -2.022 -0.722 -1.579", "H 1.298 -0.115 1.536", "H 1.169 1.513 1.591", "H 0.342 -2.199 0.146", "H 1.192 -1.999 -1.123", "H 2.856 0.784 0.069", "H 3.872 1.626 -0.781", "H 0.958 0.019 -1.362", "H 2.412 -0.126 -1.822"], "saddle 2": ["O -0.558 -0.840 2.091", "Si -0.678 0.056 0.703", "O -0.127 -0.633 -0.698", "O -1.893 1.176 0.602", "C -2.462 -1.670 0.009", "O 0.500 1.235 1.074", "N 1.808 0.758 1.424", "O 0.937 3.032 -1.048", "O 2.460 -1.573 -0.035", "O 0.959 0.777 -2.741", "H -1.087 -1.650 2.085", "H -1.049 -1.213 -0.670", "H 0.568 0.223 -2.016", "H -3.057 -1.616 -0.925", "H -2.261 -2.743 0.200", "H -3.140 -1.339 0.817", "H 2.434 1.515 1.135", "H 1.835 0.758 2.449", "H 0.735 2.515 -0.239", "H 1.000 2.333 -1.735", "H 1.593 -1.549 -0.486", "H 2.364 -0.783 0.557", "H -2.737 0.806 0.309", "H 1.853 0.425 -2.866"], "the products' complex": ["O -0.688 0.217 2.180", "Si 0.652 0.044 1.361", "O 1.994 0.322 2.282", "O 0.861 -1.449 0.678", "C 2.243 -0.646 -2.660", "O 0.799 1.198 0.132", "N -0.239 1.133 -0.866", "O -1.400 -1.450 -1.010", "O -2.001 2.505 1.864", "O -2.784 -1.181 1.416", "H 1.267 -1.145 -2.573", "H 2.858 0.175 1.871", "H 0.145 -1.697 0.052", "H 2.808 -1.083 -3.496", "H 2.804 -0.780 -1.725", "H 2.088 0.427 -2.843", "H 0.236 1.367 -1.742", "H -0.863 1.921 -0.664", "H -2.014 -1.449 -0.241", "H -1.083 -0.510 -1.061", "H -1.410 3.091 1.369", "H -1.479 1.656 1.977", "H -1.984 -0.671 1.758", "H -2.810 -1.994 1.941"]}, "notes_on_the_results": {"doubts": ["The structures' own method gives a barrier 34 kJ/mol higher, so ωB97M-V's own saddle may lie elsewhere."]}, "run_times": ["search by a learned potential (OrbMol-v2) plus a model of solvation (24 atoms): 661 s on 32 vCPUs (AMD EPYC).", "convergence of saddles, with the descents to their ends, by B3LYP-D4 in C-PCM water, in PySCF, 7 runs (24 atoms): 67 to 606 s each on 8 vCPUs (AMD EPYC, Intel Xeon).", "relaxation of the lowest candidates by B3LYP-D4 in C-PCM water, in PySCF, 4 runs (24 atoms): 199 to 432 s each on 8 vCPUs (AMD EPYC, Intel Xeon).", "vibrations by B3LYP-D4 in C-PCM water, in PySCF, 6 runs (24 atoms): 388 to 809 s each on 16 vCPUs (AMD EPYC, Intel Xeon).", "def2-TZVPD single points in PySCF, in four functionals in SMD water, and in ωB97M-V also in C-PCM and a vacuum, 12 runs (5 to 24 atoms): 22 to 1,003 s each on 4 vCPUs (AMD EPYC, Intel Xeon).", "search by a learned potential (OrbMol-v2) plus a model of solvation, 3 runs (11 to 13 atoms): 84 to 217 s each on 16 vCPUs (AMD EPYC).", "relaxation of the lowest candidates by B3LYP-D4 in C-PCM water, in PySCF, 5 runs (5 to 13 atoms): 18 to 147 s each on 4 vCPUs (AMD EPYC).", "vibrations by B3LYP-D4 in C-PCM water, in PySCF, 5 runs (5 to 13 atoms): 10 to 181 s each on 4 vCPUs (AMD EPYC).", "search by a learned potential (OrbMol-v2) plus a model of solvation, 2 runs (5 atoms): 12 to 72 s each on 4 vCPUs (AMD EPYC)."]}